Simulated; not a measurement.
{"formula": "MgFeSb", "space_group": "P4/nmm", "property": "magnetic ground state among collinear orders", "method": {"name": "r²SCAN", "program": "dft", "known_error": "On metals of V to Ni other than oxides and halides in our tests, it told rightly whether a magnet has a net moment or is an antiferromagnet in 82 of 96, made strong magnets' net moments 14% too large on average, and gave moments to 13 of 22 that have no magnetic order. Its competing phases and elements may have used any of our builds. Put on one zero, their energies agreed within 0.13 meV per atom in nine of ten, but about one magnetic run in fifty ended in another state."}, "notes": ["The moments are spins alone, and a site's is that within a sphere whose radius is about 0.4 of its atom's shortest bond.", "The values with spin–orbit coupling rest on a further run, with no atom moved and the spins started along c. All the others leave it out.", "r²SCAN puts the magnetic metals Cr, Fe and Co too low in energy beside many of their compounds, so one that has been made can seem unstable, most of all where that element is among its competing phases.", "Plain r²SCAN's moments in the antiferromagnetic metals that we tested were about right where the measured ones are large, but 1 to 2 μB too high where those are about 2 μB or less. Plain r²SCAN also gives moments, small or large, to many metals that have no magnetic order.", "In square sheets of Fe in tetrahedra, r²SCAN gives moments that are too large, and often a gap. Real crystals with such sheets are mostly metals, with smaller moments or, as in FeSe and LiFeAs, no magnetic order."], "caution": "Some of these results are doubtful; see the notes after them.", "values": {"magnetic_order": "antiferromagnetic", "kind_of_order_is_decided_in_this_method": true, "net_moment_μB_per_formula_unit": 0.0, "site_moments_μB": {"Mg": [0.03, -0.03], "Fe": [2.96, -2.96], "Sb": [0.05, -0.05]}, "with_spin_orbit": {"sizes_of_spin_moments_μB": {"Fe": 2.95}}, "without_it_on_the_same_k_points": {"sizes_of_spin_moments_μB": {"Fe": 2.96}}, "list_of_orders": [{"order": "the ground state's order (spins opposed in none of the Fe–Fe pairs at 2.94 Å, none at 4.15 Å and all at 6.75 Å)", "energy_meV_per_magnetic_atom": -8.6}, {"order": "spins opposed in none of the Fe–Fe pairs at 2.94 Å, none at 4.15 Å and half at 6.75 Å", "energy_meV_per_magnetic_atom": -5.2}, {"order": "parallel spins", "energy_meV_per_magnetic_atom": 0}, {"order": "spins opposed in half of the Fe–Fe pairs at 2.94 Å, half at 4.15 Å and all at 6.75 Å", "energy_meV_per_magnetic_atom": 232}, {"order": "spins opposed in all of the Fe–Fe pairs at 2.94 Å, none at 4.15 Å and none at 6.75 Å", "energy_meV_per_magnetic_atom": 357}]}, "structure": {"origin_choice": 2, "cell": {"a": 4.154, "c": 6.741}, "sites": [["Mg", "2c", 0.25, 0.25, 0.3077], ["Fe", "2a", 0.75, 0.25, 0], ["Sb", "2c", 0.25, 0.25, 0.7366]], "relaxed_in": "r²SCAN", "starting_structure": "a calculated one from the Alexandria database"}, "ground_state": {"method": "r²SCAN", "program": "dft", "energy_above_hull_meV_per_atom": 122}, "notes_on_the_results": {"notes": ["By their coarse meshes of k-points, the list's energies can be several meV off.", "The crystal's relaxation began in space group C2/m with 6 atoms in the primitive cell, and ended within 0.03 Å of the higher symmetry of space group P4/nmm.", "Spins are parallel out to 6.57 Å, and opposed in all of the Fe–Fe pairs at 6.74 Å and in all at 7.35 Å. The spins form alternating (001) layers, 6.7 Å apart.", "This is the lowest state found from ten collinear starts. The list's distances and energies, per Fe, are from rougher runs with fewer k-points, on the structure relaxed from parallel spins. With the two compared states relaxed and with the full k-points, this state lies 7.8 meV per Fe below parallel spins. The list leaves out further states, from +239 up."]}}